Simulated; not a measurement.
{"fragment": "Pt(CH2CHCH2)2", "formula": "PtC6H10", "covered_by": "Pt*, 28 in the cell, or 17.7 a nm²", "face": "PtSi(011)", "about": "Part of a network of reactions for the thermal atomic layer deposition of PtSi on itself. The slab was cut from the crystal at rev-vdW-DF2's lattice (a = 5.657, b = 3.626, c = 5.967 Å), and is 8.2 Å thick, with its lowest 50% of atoms held and Si outermost. In rev-vdW-DF2 it had the lowest surface energy of 37 endings of 9 low-index faces that aren't polar, each in its smallest cell, at chemical potentials midway between those of the film's equilibria with its two neighbouring solids. In rev-vdW-DF2's tests of this slab with Cl, CO and an adatom, a finer k-mesh than the energies' moved an energy of adsorption by up to 0.02 eV (1.4%), and more held layers by 0.11 eV (9.7%), where the percentages are of those energies' mean size.", "method": "Plane-wave PAW DFT in our DFT code. rev-vdW-DF2 made the structures and vibrations, from starts that learned potentials proposed, and r²SCAN+rVV10, optB88-vdW and RPBE are single points on those structures. optB88-vdW is close kin to rev-vdW-DF2, so their agreement shows little. RPBE has no dispersion, so it binds large fragments too weakly, to the slab and to each other. A star marks what is adsorbed. Energies are electronic, with no zero-point energy unless they say so. PET-MAD ran with D3 dispersion. The slab is Pt48Si48, with its lowest 48 atoms held, in a cell of 1.58 nm² by 27.5 Å, with a dipole correction. Its k-mesh is 2×2 shifted for structures and 2×2 shifted for energies, which are extrapolated from a Gaussian smearing of 0.2 eV. Each energy had a search for lower electronic states. rev-vdW-DF2's also tested for a magnet, and the other methods have spin only where it found one. In a bond or a structure the slab's atoms are marked (s) and the layer's (l), and z is from the slab's highest atom under the layer alone. Atoms count as bonded within 1.22 times the sum of their covalent radii plus 0.1 Å, and hollows of different stacking aren't told apart. Wavenumbers are with the slab held still, so by the reduced mass the stretch of a bond to one of its atoms is too low, by up to about half where that atom is much the lighter. The layer is held still too, so the stretch of a heavy atom's bond to one of its light atoms can be several times too low. The layer serves as the surface. Its atoms stay near their places in the lowest arrangement found in which all touch the slab, and none of the slab's moves by over about 1.8 Å. Each energy is taken against that layer alone. Whatever the equation names is added to the whole layer. Whether such a layer would form, or last at a process's temperature, isn't tested here.", "the_layer_alone_in_rev-vdW-DF2": {"copies_by_their_bonds": {"Pt to 1 Si": 14, "Pt to 1 Pt and 2 Si": 4, "Pt to 2 Pt and 1 Si": 4, "Pt to 1 Pt and 1 Si": 4, "Pt to 3 Pt and 2 Si": 2}, "contacts_of_bonding_length_between_copies": {"Pt–Pt": 84}, "it_rebuilds_the_face": "It moves atoms of the slab by up to about 1.1 Å."}, "known_errors": ["Against 9 binding energies of H, O and small molecules on Ru, Rh and Ir, derived from measurements, the mean absolute error was 0.33 eV (29% of the mean size) in rev-vdW-DF2, 0.49 (43%) in r²SCAN+rVV10, 0.33 (29%) in optB88-vdW and 0.29 (25%) in RPBE. In rev-vdW-DF2, all of them were too strong. RPBE's error is mostly that of NH₃ and two alkanes, which it binds too weakly or not at all. In rev-vdW-DF2, 7 differences between them of over 0.2 eV (0.61 on average) were 25% off, and 100% had the right sign. So rev-vdW-DF2 missed our pass mark (0.2 eV and 25%, with differences under 50% off and 85% right in sign). Trends between faces are barely tested. No measured case had a halogen, a precursor or a large ligand, or was on Mo or a compound.", "In all 26 whole reactions that were checked against tabulated enthalpies (of metal halides, carbonyls and RuO₄), all four methods put the way from the gaseous precursor to the film too far uphill, by a mean 1.6 to 1.9 eV a molecule (47% to 57% of the mean size). Their spread doesn't show this error, and how it's shared among the steps is unknown.", "That check is of clean faces. Among spectators only two values were checked, water's binding among O on Ru and CO's barrier to burning among O on Rh (with 0.44 of a layer, against the measured 0.5), and the mean absolute error was 0.18 eV (20% of the mean size) in rev-vdW-DF2, 0.33 (37%) in r²SCAN+rVV10, 0.18 (21%) in optB88-vdW and 0.27 (30%) in RPBE. These are too few for a pass.", "A lower arrangement may exist. A fragment that is no step's reactant has seldom had such a start.", "Of 161 random states and tops on covered faces, a search twice as long from another seed found one lower by over 0.1 eV for 29 (18%), by 1.12 eV at most, and only a higher one for 25. It found one for 1 of the 2 that had none.", "In 14 random cases with no spin in the narrower cells, VASP's r²SCAN+rVV10 gave the saddles' heights over their two ends within 0.008 eV of this program's on average (1.0% of their mean size), and 0.04 eV at worst."], "search": "The learned potential PET-MAD relaxed 112 starts, and then 96 changes to the lowest. The starts brought the free molecule down onto the layer, and as that could bond its centre to the surface, 72 more were docked. Another learned potential relaxed the lowest again, with more starts. DFT relaxed 5 of the proposed structures.", "reaction": "Pt(CH2CHCH2)2(g) → Pt(CH2CHCH2)2*", "its_energy_eV": {"covered": {"rev-vdW-DF2": -3.35, "r²SCAN+rVV10": -3.65, "optB88-vdW": -3.36, "RPBE": -1.51, "range": "2.14 eV, 72% of their mean size (0.30 eV without RPBE)", "signs": "agree"}, "clean": {"rev-vdW-DF2": -3.88, "r²SCAN+rVV10": -4.45, "optB88-vdW": -3.94, "RPBE": -2.41}}, "rise_from_the_clean_face_eV": {"rev-vdW-DF2": 0.53, "r²SCAN+rVV10": 0.8, "optB88-vdW": 0.57, "RPBE": 0.9, "range": "0.37 eV, 53% of their mean size (0.27 eV without RPBE)", "signs": "agree"}, "in_rev-vdW-DF2": {"bonded": "Pt to 5 Pt; C to 1 Pt (×4)", "bonded_on_the_clean_face": "Pt to 2 Pt and 1 Si; C to 1 Si (×2)", "bonds_to_the_slab_Å": {"Pt1–Pt(l)": [2.65, 2.74, 2.75, 2.77, 2.79], "C2–Pt(l)": [2.11], "C5–Pt(l)": [2.31], "C13–Pt(l)": [2.18], "C15–Pt(l)": [2.06]}, "own_bonds_Å": {"C2–C5": 1.43, "Pt1–C7": 2.12, "C5–C7": 1.45, "Pt1–C10": 2.15, "C10–C13": 1.47, "C13–C15": 1.47}, "bader_charge_e": 0.16, "bader_charges_e": {"Pt1": 0.11, "C2": -0.07, "C5": -0.05, "C7": -0.06, "C10": -0.07, "C13": -0.05, "C15": -0.05}, "work_function_eV": {"the_layer_alone": 5.58, "with_it": 4.66}, "wavenumbers_cm-1": "57 69 76 88 98 109 115 141 203 310 342 393 407 416 486 504 558 701 727 735 766 883 896 922 943 957 988 999 1004 1010 1055 1131 1171 1187 1196 1323 1362 1396 1402 1429 1451 2937 2940 2962 2972 2989 3014 3016 3024 3054 3069", "structure_Å": "Pt1 0.00 0.00 3.01; C2 1.95 2.86 4.14; H3 2.25 3.91 4.01; H4 2.56 2.30 4.86; C5 0.57 2.54 4.00; H6 -0.09 3.28 3.53; C7 -0.06 1.39 4.61; H8 -1.13 1.52 4.84; H9 0.50 0.92 5.43; C10 -1.26 -1.18 4.29; H11 -2.28 -1.00 3.93; H12 -1.10 -0.75 5.28; C13 -0.84 -2.59 4.20; H14 0.00 -2.86 4.85; C15 -1.82 -3.66 4.01; H16 -1.62 -4.57 4.59; H17 -2.88 -3.34 4.08; Pt(l) 0.33 -2.55 2.37; Pt(l) 1.96 1.79 2.31; Pt(l) -1.84 0.58 1.05; Pt(l) 0.77 -0.21 0.33; Pt(l) 2.50 -0.91 2.22; Pt(l) -1.73 -4.26 2.04"}, "notes": ["Pt(CH2CHCH2)2* is bound differently on the clean face (Pt to 2 Pt and 1 Si; C to 1 Si (×2)), so the two faces' values are of unlike states."], "doubts": ["Some of these results are doubtful; see the notes after them."], "notes_on_the_results": {"doubts": ["Pt(CH2CHCH2)2* moves distant atoms of the slab or the layer by up to 0.49 Å, so its energy may include a change of the face itself."]}, "run_times": ["a search for a fragment's layers with the learned potential PET-MAD (128 atoms): 9,086 s on 16 vCPUs (AMD EPYC).", "anneals by molecular dynamics, and relaxations with a learned potential, and not DFT (124 atoms): 121 s on one shared H100.", "relaxations with a learned potential, and not DFT, 2 runs (124 to 141 atoms): 1 to 16 s each on one shared H100.", "rev-vdW-DF2 relaxation of a slab in our DFT code, 10 runs (124 to 141 atoms): 169 to 958 s each on 16 vCPUs (AMD EPYC, Intel Xeon).", "rev-vdW-DF2 single point on a slab in our DFT code, with a search for lower electronic states, 4 runs (124 to 141 atoms): 82 to 1,051 s each on 16 vCPUs (AMD EPYC, Intel Xeon).", "a search for a fragment's poses with the learned potential PET-MAD (141 atoms): 2,514 s on 16 vCPUs (Intel Xeon).", "r²SCAN+rVV10 single point on a slab in our DFT code, with a search for lower electronic states, 2 runs (124 to 141 atoms): 615 to 641 s each on 16 vCPUs (Intel Xeon).", "optB88-vdW single point on a slab in our DFT code, with a search for lower electronic states, 2 runs (124 to 141 atoms): 150 to 157 s each on 16 vCPUs (Intel Xeon).", "RPBE single point on a slab in our DFT code, with a search for lower electronic states, 2 runs (124 to 141 atoms): 66 to 122 s each on 16 vCPUs (Intel Xeon).", "rev-vdW-DF2 force constants of an adsorbate by finite differences in our DFT code, 3 runs (141 atoms): 1,975 to 2,120 s each on 16 vCPUs (Intel Xeon)."]}